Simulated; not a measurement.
{"formula": "La5YIn6", "space_group": "Immm", "property": "optical response and colour of a metal", "method": {"name": "r²SCAN", "program": "dft", "known_error": "In our tests on 21 metals, its reflectance near 633 nm missed the measured one by 4 percentage points in the median, but by 19 to 28 in copper, TiN and AuAl₂, and in an earlier test by 38 in VN."}, "notes": ["The spectrum is that of independent particles, without local fields or spin–orbit coupling. The free electrons' damping isn't calculated, but taken as 0.1 eV. The transitions between bands are smeared by 0.1 eV, and their lifetimes, which would smooth peaks and dips, are left out.", "A reflectance is a flat surface's at normal incidence, and the colour is that of its mirror reflection in daylight. They and ε are means over polarisations. The film is free-standing and has that mean ε, and the sunlight is AM1.5G. The sphere is far smaller than the wavelength, and a value for a range is a mean over photon energy.", "r²SCAN misplaces the f levels of La, so the transitions from or to them are unreliable.", "The lowest plasmon is taken as the first energy at which ε₁ rises through zero with an ε₂ under 2, or under 5 if that zero is sharp. The strongest peak of energy loss can lie far higher. Over 8 eV ε₁ often grazes zero, so the plasmon can be many eV wide, and another zero could have counted. Its energy hasn't been tested against measurement."], "values": {"unscreened_plasma_energy_of_free_electrons_eV": 2.87, "least_unscreened_plasma_energy_over_polarisations_eV": 2.62, "polarisation_of_plasmon_and_onset": "along a", "lowest_plasmon_eV": 11.68, "interband_onset_eV": null, "reflectance_percent": {"450 nm": 59, "550 nm": 61, "633 nm": 59, "650 nm": 59}, "permittivity_at_633_nm": {"ε1": -3.7, "ε2": 22}, "interband_ε2": {"0.5 eV": 24, "0.75 eV": 34, "1 eV": 50, "1.25 eV": 43, "1.5 eV": 33, "2 eV": 22, "3 eV": 9.8, "5 eV": 5.0}, "plasmonic_quality_−ε1/ε2_at_633_nm": 0.17, "colour_CIELAB": {"L*": 82, "a*": -3, "b*": 1, "C*": 3}, "sunlight_absorbed_by_an_opaque_piece_percent": 39, "daylight_through_a_10_nm_film_percent": 21, "width_of_hyperbolic_range_eV": 0.0, "absorption_of_a_small_sphere_in_water_um2_per_um3": {"400 to 700 nm": 17, "700 to 1350 nm": 3.9}, "mean_interband_ε2_from_800_to_2500_nm": 39}, "structure": {"cell": {"a": 5.568, "b": 7.786, "c": 16.694}, "sites": [["La", "2a", 0, 0, 0], ["La", "4i", 0, 0, 0.3237], ["La", "4j", 0.5, 0, 0.1625], ["Y", "2d", 0.5, 0, 0.5], ["In", "4h", 0, 0.2262, 0.5], ["In", "8l", 0, 0.2625, 0.1608]], "relaxed_in": "r²SCAN", "starting_structure": "a calculated one from the Alexandria database"}, "ground_state": {"method": "r²SCAN", "program": "dft", "energy_above_hull_meV_per_atom": 22, "magnetic_order": "none"}, "notes_on_the_results": {"notes": ["The free electrons' plasma energy is 2.87 eV (3.1 along a, 2.6 along b and 2.8 along c). The plasmon is given for light polarised along a, where the crystal conducts best. That polarisation's ε₁ first rises through zero at 0.45 eV, but with an ε₂ of 30 that is too damped to count as a plasmon. The lowest zero that is sharp, or has little loss, is the plasmon at 11.68 eV.", "Up to 8 eV, the mean ε₂ of the transitions between bands has local peaks of 50 at 1.1 eV and 7.6 at 5.7 eV. For light polarised along a, the ε₂ of the transitions between bands is already over 1 at 0.3 eV, the lowest energy that is looked at, so no onset is given. A clear window, in which it stays under 1 just above the plasmon, is looked for only where the plasmon lies under 5 eV.", "The absorption of a small sphere of it in water has no strong, clear peak between 0.5 and 5 eV, but rises to 89 μm² per μm³ by 5 eV. The sphere's plasmon needs ε₁ near −3.5 and a small ε₂.", "From 5.25 eV to 5.41 eV, ε₁ is negative for one polarisation and positive for another, and that is the widest of several such stretches. But to count as hyperbolic it has to be larger in size than ε₂ in both, and no such range is 0.05 eV wide. Within that stretch it comes nearest at 5.31 eV, where ε is −0.17 + 5.6i along a, 0.15 + 5.8i along b and −0.14 + 5.9i along c."]}, "run_times": {"this_property": ["r²SCAN single point with independent-particle optics (12 atoms, 200 k-points, 100-point k-mesh for the optics, 236 bands, k·p interpolation between the k-points): 4.1 min on 4 vCPUs (AMD EPYC)."]}}